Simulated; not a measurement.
{"formula": "Zr5NiSb9", "space_group": "P4/n", "property": "Bader charges", "method": {"name": "r²SCAN, with Bader's analysis of the density", "program": "our DFT code", "known_error": "In our tests on over 100 crystals, our DFT code's and VASP's mean charges of an element differed by 0.01 e in the median, and by about 0.3 e at most, in perchlorates, where our DFT code's match a calculation with all the electrons."}, "notes": ["Sites are numbered by element in the order of the structure's list, and are given only where an element's atoms differ by 0.05 e or more.", "A Bader charge is not an oxidation state: in a salt it's usually smaller, and in an alloy it also counts how the atoms share the space.", "Our own script averages the atoms' charges, and gives any maximum of the density on a bond between two like atoms of a non-metal or metalloid to those atoms.", "Electrons between the atoms, as in an electride, count as an atom's unless the density has a maximum there.", "The values leave out spin–orbit coupling."], "values": {"mean_charges_e": {"Zr": 1.47, "Ni": -0.44, "Sb": -0.77}, "charges_of_unlike_sites_e": {"Sb1": -0.96, "Sb2": -0.56, "Sb3": -0.93}, "mean_basin_volumes_Å3": {"Zr": 15.6, "Ni": 15.7, "Sb": 28.1}}, "structure": {"origin_choice": 2, "cell": {"a": 8.866, "c": 8.813}, "sites": [["Zr", "2c", 0.25, 0.25, 0.2561], ["Zr", "8g", 0.047, 0.6471, 0.266], ["Ni", "2a", 0.25, 0.75, 0], ["Sb", "2c", 0.25, 0.25, 0.6092], ["Sb", "8g", 0.023, 0.165, 0.0008], ["Sb", "8g", 0.0511, 0.6515, 0.6166]], "relaxed_in": "r²SCAN", "starting_structure": "a calculated one from the Materials Project"}, "ground_state": {"method": "r²SCAN", "program": "our DFT code", "energy_above_hull_meV_per_atom": 28, "magnetic_order": "none"}, "run_times": {"this_property": ["Our DFT code, r²SCAN single point with Bader charges (30 atoms, 128 k-points): 64 s on 16 vCPUs (AMD EPYC)."]}}